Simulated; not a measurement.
{"formula": "Zr3RuCu2", "space_group": "P4/mmm", "property": "relaxed structure and formation energy", "method": {"name": "r²SCAN", "program": "dft", "known_error": "On alloys and other crystals with few anions or none in our tests, it missed measured formation enthalpies by 0.05 eV per atom and volumes by 1.5% on average. Its competing phases and elements may have used any of our builds. Put on one zero, their energies agreed within 0.13 meV per atom in nine of ten, but about one magnetic run in fifty ended in another state."}, "notes": ["A learned potential took the relaxation's first steps, and DFT finished it. No distortion of lower symmetry was looked for, except any that an order of spins or orbitals brings, so the crystal may be unstable against one.", "The hull is built from a list of measured and predicted phases of these elements, in the same method. Most of those were relaxed by a learned potential and then loosely by DFT, which in a few left the potential's cell as it was.", "In our tests the cohesive energies of 22 transition metals missed by 0.4 eV per atom on average, and a compound carries its elements' errors in proportion.", "The states at the Fermi level are averaged over about 0.1 eV.", "A label such as Zr1 counts that element's sites, in the structure's order.", "The formation energy is relative to ω-Zr (lower in r²SCAN than its usual form), hcp Ru and fcc Cu.", "Our list of phases has no other structure of this formula, so none was compared.", "r²SCAN can give a metal moments that are too large, or that the real one lacks, and can choose the wrong order."], "caution": "Some of these results are doubtful; see the notes after them.", "structure": {"cell": {"a": 3.27, "c": 9.728}, "sites": [["Zr", "1a", 0, 0, 0], ["Zr", "2g", 0, 0, 0.3333], ["Ru", "1d", 0.5, 0.5, 0.5], ["Cu", "2h", 0.5, 0.5, 0.1727]], "relaxed_in": "r²SCAN", "before_relaxation": {"source": "a calculated one from the Alexandria database", "space_group": "P4/mmm", "cell": {"a": 3.286, "c": 9.806}, "sites": [["Zr", "1a", 0, 0, 0], ["Zr", "2g", 0, 0, 0.3341], ["Ru", "1d", 0.5, 0.5, 0.5], ["Cu", "2h", 0.5, 0.5, 0.1671]]}}, "values": {"formation_energy_eV_per_atom": -0.303, "energy_above_hull_meV_per_atom": 47, "cohesive_energy_eV_per_atom": 5.5, "band_gap_eV": 0.0, "states_at_fermi_level_per_eV_per_atom": 0.61, "unenhanced_sommerfeld_coefficient_mJ_per_K2_per_mol_of_atoms": 1.43, "density_g_per_cm3": 8.01, "volume_Å3_per_atom": 17.33, "magnetic_order": "ferromagnetic", "kind_of_order_is_decided_in_this_method": false, "net_moment_μB_per_formula_unit": 1.09, "dimensions_of_bonding": 3, "is_polar": false, "nearest_neighbours_Å": {"Zr–Cu": 2.79, "Zr–Ru": 2.82}, "neighbours": {"Zr1": "8 Cu at 2.86 Å and 6 Zr (2 at 3.24 and 4 at 3.27 Å)", "Zr2": "4 Cu at 2.79 Å, 4 Ru at 2.82 Å and 6 Zr (2 at 3.24 and 4 at 3.27 Å)", "Ru": "8 Zr at 2.82 Å, 2 Cu at 3.18 Å and 4 Ru at 3.27 Å", "Cu": "8 Zr (4 at 2.79 and 4 at 2.86 Å), 1 Ru at 3.18 Å and 5 Cu (4 at 3.27 and 1 at 3.36 Å)"}, "lowest_mixture_of_other_formulas": [{"formula": "Zr7Cu10", "space_group": "Cmce", "share_of_atoms": 0.436, "formation_energy_eV_per_atom": -0.183, "structure_is_from": "the Materials Project"}, {"formula": "ZrRu", "space_group": "Pm-3m", "share_of_atoms": 0.333, "formation_energy_eV_per_atom": -0.72, "structure_is_from": "the Materials Project"}, {"formula": "Zr2Cu", "space_group": "I4/mmm", "share_of_atoms": 0.231, "formation_energy_eV_per_atom": -0.128, "structure_is_from": "the Materials Project"}], "energy_above_that_mixture_meV_per_atom": 47}, "notes_on_the_results": {"notes": ["The magnetic order is undecided, since the lowest states are too close to rank with confidence."]}, "run_times": {"relaxation_and_ground_state": ["The learned potential PET-MAD, first guess at the structure, which DFT may not use (6 atoms): 13 s on 4 vCPUs (AMD EPYC).", "r²SCAN single point, 10 runs: from 8 s (6 atoms, 100 k-points, spin-polarised) to 55 s (12 atoms, 200 k-points, spin-polarised, light settings) on 4 vCPUs (Intel Xeon), summing to 4.8 min.", "r²SCAN single point, 4 runs (spin-polarised): from 10 s (12 atoms, 216 k-points, light settings) to 51 s (24 atoms, 128 k-points, light settings) on 16 vCPUs (Intel Xeon), summing to 2.0 min.", "r²SCAN relaxation (6 atoms, 384 k-points, spin-polarised, 5 steps): 14 s on 16 vCPUs (Intel Xeon).", "r²SCAN single point (12 atoms, 216 k-points, spin-polarised, light settings): 68 s on 4 vCPUs (Intel Xeon).", "r²SCAN single point with band energies (6 atoms, 968 k-points, bands at 205 k-points, spin-polarised): 8 s on 16 vCPUs (AMD EPYC).", "Together these used 63 vCPU-minutes."]}}